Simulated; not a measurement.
{"formula": "TiNi4Ga3", "space_group": "P4/mmm", "property": "orbital make-up of the electronic states", "method": {"name": "r²SCAN, with Löwdin's projections of the states", "program": "our DFT code", "known_error": "In our tests on 61 crystals, our DFT code and VASP agreed within 0.05 eV on a centre and 1 point on a share nine times in ten, but another choice of orbitals often changes a share by 10 to 60% of itself, and typically moves a centre by 0.1 eV, or by 0.3 for an early metal's d and 0.7 for a metal's p."}, "notes": ["Our DFT code projects the states on free atoms' orbitals, made orthogonal by Löwdin's method, and our own script averages over energy, so counts and shares are approximate.", "A shell's centre is the mean energy of the middle 80% of its filled states, over all its element's atoms, and its marks are the means around their 10% and 90% points. Its count includes its share of the bonds, so a formally empty shell has one too.", "Energies are from the Fermi level, and states are counted down to −12 eV, or −17 for Ti 3d, Ga 4s and Ga 4p. A shell may have gaps between its marks, so its centre is a mean and needn't be a level. Weight in a distant band can pull a mark far out, and the centre too.", "Densities of states are of both spins, and are converged to about 5%, except beside narrow peaks and in dips. Those at the Fermi level are averaged over about 0.1 eV, so beside a steep edge they take in its tail.", "The rest of the states lies in shells that aren't named, such as most elements' outer s, or in no orbital, as between the atoms. Most metals' empty p shells aren't projected on, so their neighbours' counts and shares take in part of that weight."], "structure": {"cell": {"a": 4.112, "c": 5.777}, "sites": [["Ti", "1a", 0, 0, 0], ["Ni", "4i", 0, 0.5, 0.2527], ["Ga", "1b", 0, 0, 0.5], ["Ga", "1c", 0.5, 0.5, 0], ["Ga", "1d", 0.5, 0.5, 0.5]], "relaxed_in": "r²SCAN", "starting_structure": "a calculated one from the Alexandria database"}, "values": {"filled_shells": {"Ti 3d": {"electrons_per_atom": 2.9, "centre_eV": -2.62, "lower_mark_eV": -5.2, "upper_mark_eV": -0.4}, "Ni 3d": {"electrons_per_atom": 8.9, "centre_eV": -2.3, "lower_mark_eV": -3.8, "upper_mark_eV": -1.0}, "Ga 4s": {"electrons_per_atom": 1.1, "centre_eV": -7.7, "lower_mark_eV": -10.5, "upper_mark_eV": -3.8}, "Ga 4p": {"electrons_per_atom": 2.5, "centre_eV": -4.31, "lower_mark_eV": -8.5, "upper_mark_eV": -1.2}}, "states_at_the_fermi_level_per_eV_per_atom": 0.54, "mean_states_per_eV_per_atom_in_ranges_from_the_fermi_level": {"−1.5 to 0 eV": 0.59, "−0.3 to 0 eV": 0.6, "0 to 0.3 eV": 0.51, "0 to 1.5 eV": 0.48}, "shares_at_the_fermi_level_percent": {"Ni 3d": 51, "Ti 3d": 22, "Ga 4p": 17, "Ga 4s": 4, "the rest": 6}, "states_at_the_fermi_level_per_eV_per_atom_of_its_element": {"Ti 3d": 0.96, "Ni 3d": 0.55, "Ga 4s": 0.052, "Ga 4p": 0.25}}, "ground_state": {"method": "r²SCAN", "program": "our DFT code", "energy_above_hull_meV_per_atom": 35, "magnetic_order": "none"}, "notes_on_the_results": {"notes": ["Within 1.5 eV of the Fermi level the density of states, per eV and atom and averaged over about 0.1 eV, is highest (1.09) at the lower end of that range. Within 1.5 eV of the Fermi level it is lowest (0.30) at −1.05 eV."]}, "run_times": {"this_property": ["Our DFT code, r²SCAN single point with density of states (8 atoms, 486 k-points, 3,072-point k-mesh for the density of states): 23 s on 16 vCPUs (AMD EPYC)."]}}